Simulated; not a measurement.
{"formula": "Na2ZnSn2S6", "space_group": "Fdd2", "property": "the gap in a hybrid whose exact exchange follows the crystal's screening at every distance", "method": {"name": "a range-separated dielectric-dependent hybrid, starting from the crystal as relaxed in r²SCAN+rVV10", "program": "dft", "run_in": "DD-RSH-CAM with spin–orbit coupling", "in_general": "DD-RSH-CAM (Chen et al., 2018, Phys. Rev. Materials 2, 073803) has full exact exchange at short range, and at long range a share 1/ε∞, by r²SCAN. Elements beyond Ni bring spin–orbit coupling, except beside some lanthanides. Zero-point motion is omitted. On 37 semiconductors without O or Cu, at measured cells, its mean error was 0.16 eV, and plain HSE06's 0.22. Many oxides' gaps are 0.5 to 1 eV too wide. The DFT code gives the permittivity, the screening and the levels. Our own scripts fit the range, and find the band edges, taking levels between the k-mesh's points from a like hybrid of shorter range."}, "structure": {"cell": {"a": 13.008, "b": 23.448, "c": 7.241}, "sites": [["Na", "16b", 0.0785, 0.2005, 0], ["Zn", "8a", 0, 0, 0.2376], ["Sn", "16b", 0.1225, 0.1111, 0.5143], ["S", "16b", 0.0372, 0.4208, 0.5545], ["S", "16b", 0.0547, 0.3629, 0.0762], ["S", "16b", 0.1044, 0.2648, 0.6724]], "relaxed_in": "r²SCAN+rVV10", "starting_structure": "a measured one from the Crystallography Open Database"}, "values": {"band_gap_by_DD-RSH-CAM_in_eV": 3.68, "excess_of_the_least_direct_gap_over_the_band_gap_by_DD-RSH-CAM_in_eV": 0, "electronic_permittivity_by_r²SCAN": 4.56, "inverse_range_of_the_screening_in_Å⁻¹": 1.18}, "notes_on_the_results": {"notes": ["The DFT code calculated the crystal as relaxed in r²SCAN+rVV10, with no atom moved, and made its orbitals self-consistent in the dielectric-dependent hybrid DD-RSH-CAM. Here its share of exact exchange falls from 100% at short range to 21.9% at long range, and the rest is PBE's. The share is half way down when two electrons are 0.40 Å apart.", "The share at long range is the inverse of the electronic permittivity, which by perturbation theory in r²SCAN is 4.56, the mean of the principal values 4.28, 4.63 and 4.78.", "The inverse range, μ = 1.18 Å⁻¹, is fitted to the screening, as calculated at 1228 wavevectors in the random-phase approximation on r²SCAN's bands.", "Band gap in DD-RSH-CAM, with spin–orbit coupling: 3.68 eV, direct, at Γ. Without the coupling the band gap is 3.70 eV. The change that the coupling makes was found on a coarser k-mesh."]}, "run_times": {"this_calculation": ["r²SCAN DFPT permittivity and Born charges with their ground state (22 atoms, 32 k-points, further k-points of its own for the field's response): 45 s on 16 vCPUs (AMD EPYC).", "RPA@r²SCAN dielectric matrix at one q-point with its ground state (22 atoms, 3 k-points, 2,303 empty bands, 100 eV screening cutoff): 12 min on 16 vCPUs (Intel Xeon).", "DD-RSH-CAM single point (22 atoms, 24 k-points): 2.6 min on 32 vCPUs (Intel Xeon).", "DD-RSH-CAM single point (22 atoms, 15 k-points): 4.1 min on 16 vCPUs (Intel Xeon).", "r²SCAN+SOC single point with band energies (22 atoms, 12 k-points, with a search for the band edges over many further k-points): 41 s on 16 vCPUs (AMD EPYC).", "DD-RSH-CAM's screened stand-in single point with band energies (22 atoms, 15 k-points, bands at 4 k-points): 4.1 min on 16 vCPUs (AMD EPYC).", "DD-RSH-CAM+SOC single point (22 atoms, 15 k-points): 12 min on 32 vCPUs (Intel Xeon).", "Together these used 13 vCPU-hours."]}}